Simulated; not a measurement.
{"film": "amorphous Ga–Zn oxide (Ga:Zn = 1:1)", "defect": "an added O₂ molecule", "method": "Plane-wave PAW DFT in our DFT code, at the one k-point (¼, ¼, ¼) and at the film's own fixed lattice. r²SCAN found the structures, with the middle of a smooth cutoff at 330 eV in the searches and then at 540 eV. HSE06, DD-PBE0 and HISS are single points at those structures, at 510 eV. DD-PBE0 has 1/ε∞ = 0.306 of exact exchange, by the film's calculated ε∞, and HISS is a double range-separated hybrid. An even number of electrons was relaxed without spin, and then tested for a lower magnetic state in r²SCAN, but not in the hybrids. \"HSE06, relaxed\" is no single point, but has each structure converged again in HSE06. At each charge DFT relaxed starting structures about the site. Where a first round of those gave a form of the wanted sort, with an even number of electrons, a learned potential proposed more. The lowest form of that sort was taken, which needn't be the lowest in the cell. Where hops were searched, it then settled, step by step, into any lower minimum that it reaches with its charge kept, either over less than 0.2 eV or, if that minimum is no hop away, by a way no higher than its lowest hop. The film wasn't annealed about it. The two added O stay bonded: as a molecule at 0, a superoxide at −1 and a peroxide at −2. Unlike other even forms, the molecule was relaxed with spin, as a triplet, and has to keep at least 1.4 of its spin of 2 on its own atoms. Two separate added O may lie lower, and so may the charge −4, as two oxide ions. The first starts lay within about 3.5 Å of the chosen O, and were followed wherever they relaxed to. No dispersion correction was added, which would lower a molecule's energy in the film. Its turning and rattling are treated as harmonic vibrations, which is crude in a wide void. A formation energy has the Fermi level at the same method's conduction edge, counts O from ½O₂ at rest, and has Kumagai and Oba's correction for a charge's images. A level (q/q′) is the Fermi level at which those charges' lowest forms tie. Unless they say otherwise, levels are counted from the same method's conduction edge in the perfect cell, with its atoms at rest, so a positive one is in the band. The valence edge is that cell's highest filled level, and a level under it means that the holes would rather be in the band. Two charges' forms may lie at different places, and what is calculated from both then includes the energy of that move. A site that has no such form, as one that traps nothing, has no value. Two sites that lead to one form count once. Each quantity is over the sites that have it in all the methods shown, if there are at least four, and a method that lacks over a fifth of its sites isn't shown. Any groups are by the metals about the defect's anion, or for a level or a filling about the O that was taken out.", "film's_making": "The film is modelled by 8 cubic, periodic and stoichiometric cells of 162 atoms, with no surface and no hydrogen of their own. A learned potential cooled each from a melt, at 10 K/ps from 1,900 to 700 K, at no pressure. r²SCAN relaxed the cells to zero pressure, though a cube keeps a shear stress of about 1 GPa, and aged them: it put a vacancy (neutral, and +2) or a proton at each O, or a hydride beside each metal atom, relaxed, undid that and relaxed again, and kept any form that was over 0.04 eV lower with no O–O or metal–metal bond. A wider search can still find lower ones. A sputtered or ALD film isn't made so, and its structure may differ.", "known_errors": {"levels": "At 30 sites of ten such defects in three compositions, r²SCAN's search was repeated with up to twice the starts and other random shakes. Of their 55 forms, 51 kept their energy within 0.05 eV. The other four differed by 0.3 to 0.5 eV (20 to 35% of r²SCAN's mean gap), two each way, so a search can miss a lower form. In cells four times as large, relaxed again in r²SCAN at the lower cutoff and with no new search, 55 formation energies moved by 0.13 eV, and 39 levels by 0.12 (root mean squares; both about 9% of that gap). Those of charged added O, of two holes and of two trapped electrons moved by up to 0.5. At the same structures, 16 r²SCAN levels differed in VASP by 0.04 eV, and 47 formation energies by 0.08 (root mean squares; 3 and 6% of that gap). From each method's conduction edge, 27 two-electron levels of added O, and of N, F or Cl in an O's place, lay on average 0.60 eV higher in r²SCAN than in the RPA with G₀W₀'s edge, and 0.42 higher in HSE06 (20 and 14% of G₀W₀'s gap). DD-PBE0's and HISS's differed from the RPA's by 2 and 4% of it (root mean squares)."}, "lab_check": {"levels": "No energy or level of this defect in an amorphous film was compared with a measurement, so those and their trends with composition are unchecked. We found no sound measured energy of a peroxide of In, Ga or Zn. In crystals, the enthalpies of making Li₂O₂, SrO₂ and BaO₂ from their metals' oxides and O₂ were compared with measured ones, at 298 K and with r²SCAN's harmonic modes. HSE06's were too high by 0.29 eV for each added O (a root mean square; 49% of their size), which misses our bar of 0.2 eV, DD-PBE0's by 49%, HISS's by 41% and r²SCAN's by 27%. HSE06's changes between metals were off by 17% of the measured changes, within our bar of 50%. HSE06's gap of amorphous InGaZnO₄ is 21% under measured ones, and DD-PBE0's and HISS's are 8 to 9% over."}, "density_g/cm³": 5.17, "sites": "8 in 8 cells, each an O that was chosen beside its cell's widest void", "of_which_had_their_hops_searched,_and_so_could_settle_lower": 8, "mean_gap_eV": {"r²SCAN": 1.71, "HSE06": 2.94, "DD-PBE0": 4.21, "HISS": 3.86, "HSE06, relaxed": 2.97}, "sites_with_a_form_from_r²SCAN's_search,_by_charge": {"0": 8, "−1": 8, "−2": 8}, "sites_with_both_even_charges,_by_the_stablest_at_the_conduction_edge": {"r²SCAN": {"−2": 8}, "HSE06": {"−2": 8}, "DD-PBE0": {"−2": 8}, "HISS": {"−2": 8}, "HSE06, relaxed": {"−2": 8}}, "the level (0/−2) from the conduction edge, in eV": {"sites": 8, "mean": {"r²SCAN": -0.68, "HSE06": -0.95, "DD-PBE0": -1.47, "HISS": -1.36, "HSE06, relaxed": -0.97}, "standard_deviation": {"r²SCAN": 0.11, "HSE06": 0.13, "DD-PBE0": 0.15, "HISS": 0.18, "HSE06, relaxed": 0.13}, "least": {"r²SCAN": -0.83, "HSE06": -1.11, "DD-PBE0": -1.67, "HISS": -1.63, "HSE06, relaxed": -1.11}, "most": {"r²SCAN": -0.55, "HSE06": -0.77, "DD-PBE0": -1.25, "HISS": -1.07, "HSE06, relaxed": -0.79}}, "the level (0/−1) from the conduction edge, in eV": {"sites": 8, "mean": {"r²SCAN": -0.71, "HSE06": -0.98, "DD-PBE0": -1.5, "HISS": -1.4, "HSE06, relaxed": -1.0}, "standard_deviation": {"r²SCAN": 0.23, "HSE06": 0.25, "DD-PBE0": 0.27, "HISS": 0.31, "HSE06, relaxed": 0.25}, "least": {"r²SCAN": -0.99, "HSE06": -1.4, "DD-PBE0": -1.97, "HISS": -1.99, "HSE06, relaxed": -1.39}, "most": {"r²SCAN": -0.37, "HSE06": -0.66, "DD-PBE0": -1.18, "HISS": -1.03, "HSE06, relaxed": -0.68}}, "the level (−1/−2) from the conduction edge, in eV": {"sites": 8, "mean": {"r²SCAN": -0.66, "HSE06": -0.92, "DD-PBE0": -1.44, "HISS": -1.33, "HSE06, relaxed": -0.93}, "standard_deviation": {"r²SCAN": 0.28, "HSE06": 0.3, "DD-PBE0": 0.3, "HISS": 0.32, "HSE06, relaxed": 0.29}, "least": {"r²SCAN": -1.18, "HSE06": -1.45, "DD-PBE0": -1.98, "HISS": -1.93, "HSE06, relaxed": -1.47}, "most": {"r²SCAN": -0.25, "HSE06": -0.51, "DD-PBE0": -1.04, "HISS": -0.93, "HSE06, relaxed": -0.53}}, "the correlation energy U, which is the second electron's level less the first's, in eV": {"sites": 8, "mean": {"r²SCAN": 0.05, "HSE06": 0.06, "DD-PBE0": 0.06, "HISS": 0.06, "HSE06, relaxed": 0.07}, "standard_deviation": {"r²SCAN": 0.47, "HSE06": 0.48, "DD-PBE0": 0.49, "HISS": 0.53, "HSE06, relaxed": 0.48}, "least": {"r²SCAN": -0.79, "HSE06": -0.76, "DD-PBE0": -0.79, "HISS": -0.9, "HSE06, relaxed": -0.77}, "most": {"r²SCAN": 0.66, "HSE06": 0.68, "DD-PBE0": 0.69, "HISS": 0.72, "HSE06, relaxed": 0.67}}, "the formation energy at charge 0, in eV": {"sites": 8, "mean": {"r²SCAN": 0.53, "HSE06": 0.98, "DD-PBE0": 0.95, "HISS": 0.89, "HSE06, relaxed": 0.97}, "standard_deviation": {"r²SCAN": 0.27, "HSE06": 0.27, "DD-PBE0": 0.27, "HISS": 0.28, "HSE06, relaxed": 0.27}, "least": {"r²SCAN": 0.27, "HSE06": 0.71, "DD-PBE0": 0.68, "HISS": 0.61, "HSE06, relaxed": 0.7}, "most": {"r²SCAN": 1.05, "HSE06": 1.52, "DD-PBE0": 1.49, "HISS": 1.48, "HSE06, relaxed": 1.5}}, "the formation energy at charge −1, in eV": {"sites": 8, "mean": {"r²SCAN": -0.18, "HSE06": 0.0, "DD-PBE0": -0.56, "HISS": -0.5, "HSE06, relaxed": -0.03}, "standard_deviation": {"r²SCAN": 0.41, "HSE06": 0.43, "DD-PBE0": 0.45, "HISS": 0.49, "HSE06, relaxed": 0.43}, "least": {"r²SCAN": -0.73, "HSE06": -0.6, "DD-PBE0": -1.2, "HISS": -1.24, "HSE06, relaxed": -0.63}, "most": {"r²SCAN": 0.29, "HSE06": 0.55, "DD-PBE0": 0.02, "HISS": 0.12, "HSE06, relaxed": 0.51}}, "the formation energy at charge −2, in eV": {"sites": 8, "mean": {"r²SCAN": -0.83, "HSE06": -0.92, "DD-PBE0": -2.0, "HISS": -1.84, "HSE06, relaxed": -0.97}, "standard_deviation": {"r²SCAN": 0.28, "HSE06": 0.31, "DD-PBE0": 0.35, "HISS": 0.42, "HSE06, relaxed": 0.31}, "least": {"r²SCAN": -1.32, "HSE06": -1.43, "DD-PBE0": -2.57, "HISS": -2.51, "HSE06, relaxed": -1.46}, "most": {"r²SCAN": -0.36, "HSE06": -0.38, "DD-PBE0": -1.4, "HISS": -1.1, "HSE06, relaxed": -0.43}}}